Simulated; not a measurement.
{"formula": "YRhSi3", "space_group": "Cmmm", "property": "electric field gradients and quadrupole couplings", "method": {"name": "r²SCAN", "program": "dft", "known_error": "In our tests on 74 crystals, 83 quadrupole couplings of various elements lay typically 10% from the measured ones, and within 25% four times in five, though small ones can be far off."}, "notes": ["The gradients are for atoms at rest. Vzz is the tensor's principal value of largest size. A site's number counts its element's sites in the structure's order."], "caution": "Some of these results are doubtful; see the notes after them.", "structure": {"cell": {"a": 4.026, "b": 21.622, "c": 4.061}, "sites": [["Y", "4i", 0, 0.1707, 0], ["Rh", "4j", 0, 0.3905, 0.5], ["Si", "4i", 0, 0.4461, 0], ["Si", "4j", 0, 0.0539, 0.5], ["Si", "4j", 0, 0.2819, 0.5]], "relaxed_in": "r²SCAN", "starting_structure": "a calculated one from the Alexandria database"}, "values": {"sites": {"Y": {"Vzz_1e21_V_per_m2": 3.4, "asymmetry": 0.2}, "Rh": {"Vzz_1e21_V_per_m2": -6.49, "asymmetry": 0.13, "Vzz_axis": "along b (towards a neighbouring Si)"}, "Si1": {"Vzz_1e21_V_per_m2": 6.36, "asymmetry": 0.44}, "Si2": {"Vzz_1e21_V_per_m2": 6.72, "asymmetry": 0.36}, "Si3": {"Vzz_1e21_V_per_m2": 2.82, "asymmetry": 0.68}}}, "ground_state": {"method": "r²SCAN", "program": "dft", "energy_above_hull_meV_per_atom": 43, "magnetic_order": "none"}, "notes_on_the_results": {"notes": ["By Löwdin's projections, Rh's d orbitals hold 8.44 electrons, and dxy + dx²−y² − (dxz + dyz)/2 − dz² is −0.09, with z along the axis of Vzz. These counts move charge from anions to cations, so they compare only between sites with like neighbours, and to about 0.03 electron. A positive imbalance makes Vzz more positive, but uneven p orbitals, which aren't counted, often outweigh it.", "At Y, Si1, Si2 and Si3, a coarser mesh of k-points may change the gradient by up to a quarter, or by 0.04 × 10²¹ V/m² where it is small.", "The remaining notes are on the crystal's structure and ground state.", "Another structure of this formula, one built by analogy with a form of TbRhSi₃, in space group I4mm, lies 29 meV per atom below the crystal."]}, "run_times": {"this_property": ["r²SCAN single point with electric field gradients, 2 runs (10 atoms): 11 s (1,404 k-points) and 25 s (2,340 k-points) on 16 vCPUs (Intel Xeon).", "r²SCAN single point (10 atoms, 560 k-points): 43 s on 4 vCPUs (Intel Xeon).", "Together these used 12 vCPU-minutes."]}}